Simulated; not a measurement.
{"formula": "Cs3Na2PuCl9", "space_group": "P-3m1", "property": "magnetic ground state among collinear orders", "method": {"name": "r²SCAN+U (U = 1 eV on Pu)", "program": "dft", "known_error": "Our tests don't give its error for the magnetic order of a compound of Np or Pu, and it can choose the wrong order, or give one to a crystal that really has none."}, "notes": ["The moments are spins alone, and a site's is that within a sphere whose radius is about 0.4 of its atom's shortest bond.", "The values with spin–orbit coupling rest on a further run, with no atom moved and the spins started along c. All the others leave it out. A small change in an actinide's spin doesn't show that the coupling matters little.", "The moments on plutonium are the spins alone, without the orbital moment, which opposes the spin and is usually as large or larger. The real moments on plutonium, and their order, may be quite different, or they may vanish."], "caution": "Some of these results are doubtful; see the notes after them.", "values": {"magnetic_order": "ferromagnetic", "kind_of_order_is_decided_in_this_method": false, "net_moment_μB_per_formula_unit": 4.0, "magnetisation_T": 0.097, "site_moments_μB": {"Pu": 3.86}, "with_spin_orbit": {"sizes_of_spin_moments_μB": {"Pu": 3.67}, "net_spin_moment_μB_per_formula_unit": 3.84}, "without_it_on_the_same_k_points": {"sizes_of_spin_moments_μB": {"Pu": 3.86}, "net_spin_moment_μB_per_formula_unit": 4.0}, "list_of_orders": [{"order": "spins opposed in 2/3 of the Pu–Pu pairs at 7.62 Å and none at 9.60 Å", "energy_meV_per_magnetic_atom": -0.2}, {"order": "spins opposed in 2/3 of the Pu–Pu pairs at 7.62 Å and all at 9.60 Å", "energy_meV_per_magnetic_atom": -0.1}, {"order": "spins opposed in none of the Pu–Pu pairs at 7.62 Å and all at 9.60 Å", "energy_meV_per_magnetic_atom": 0.0}, {"order": "parallel spins", "energy_meV_per_magnetic_atom": 0}]}, "structure": {"cell": {"a": 7.621, "c": 9.6}, "sites": [["Cs", "1a", 0, 0, 0], ["Cs", "2d", "1/3", "2/3", 0.2776], ["Na", "2d", "1/3", "2/3", 0.8507], ["Pu", "1b", 0, 0, 0.5], ["Cl", "3e", 0.5, 0, 0], ["Cl", "6i", 0.1596, 0.8404, 0.6597]], "relaxed_in": "r²SCAN+U (U = 1 eV on Pu)", "starting_structure": "a calculated one from the Alexandria database"}, "ground_state": {"method": "r²SCAN+U", "program": "dft", "energy_above_hull_meV_per_atom": 28}, "notes_on_the_results": {"notes": ["By their coarse meshes of k-points, the list's energies can be several meV off.", "The magnetic order is undecided, since the lowest states are too close to rank with confidence. One of them has opposed spins and no net moment, and the values are for another. The spins lie 7.6 Å or more apart and hardly couple, so they would be paramagnetic at all but the lowest temperatures.", "No state is clearly lower than this one, of those found from four collinear starts. The list's distances and energies, per Pu, are from rougher runs with fewer k-points, on the structure relaxed from parallel spins. With the full k-points, and relaxed only where that promised a gain, the best other state lies 0.2 meV per Pu lower. That is so slight that parallel spins are shown by convention.", "The electrons with a U may settle in several states, and this is the lowest that a search found in this cell."]}}